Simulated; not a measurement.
{"formula": "Au2F5", "space_group": "P-1", "property": "Mössbauer parameters", "of": {"nucleus": "197Au"}, "method": {"name": "r²SCAN", "program": "dft", "known_error": "Those of linear gold(I) were 11 to 38% too small, and those of square-planar gold(III) up to 1.9 mm/s off, most of all where the measured one is near zero. These runs use the DFT code's usual PAW data, as the ground state did."}, "notes": ["The hyperfine field rests on the calculated magnetic order, leaves out its orbital and dipolar parts, which can be as large, and isn't given as a value. It has hardly been tested at this nucleus, and may be several times off.", "Spin–orbit coupling is left out, which can move the gradients at and beside Au. In our tests it moved some heavy elements' by next to nothing, and Bi's in Bi₂Se₃ by over half.", "The gradients are those of the magnetic state, whose order, uneven filling of the orbitals or slight distortion can give a site a gradient or an asymmetry that the structure's symmetry forbids.", "The line was fitted to shifts from −1.47 to +2.45 mm/s, so one outside that range may be further off.", "The remaining notes are on the crystal's structure and ground state.", "r²SCAN can choose the wrong magnetic order, or give one to a crystal that really has none."], "caution": "The crystal's structure or ground state is in some doubt; see the notes after the results.", "structure": {"cell": {"a": 5.16, "b": 7.673, "c": 11.523, "alpha": 91.6, "beta": 91.29, "gamma": 68.69}, "sites": [["Au", "1a", 0, 0, 0], ["Au", "1b", 0, 0, 0.5], ["Au", "1c", 0, 0.5, 0], ["Au", "1g", 0, 0.5, 0.5], ["Au", "2i", 0.4301, 0.2298, 0.2304], ["Au", "2i", 0.4468, 0.7437, 0.2521], ["F", "2i", 0.032, 0.8237, 0.8732], ["F", "2i", 0.1095, 0.7434, 0.5568], ["F", "2i", 0.0685, 0.8957, 0.341], ["F", "2i", 0.1865, 0.7847, 0.099], ["F", "2i", 0.2083, 0.412, 0.8447], ["F", "2i", 0.3233, 0.3207, 0.5947], ["F", "2i", 0.311, 0.4577, 0.3243], ["F", "2i", 0.385, 0.3808, 0.0896], ["F", "2i", 0.5264, 0.9168, 0.6337], ["F", "2i", 0.4515, 0.996, 0.8646]], "relaxed_in": "r²SCAN", "starting_structure": "a guess, made by putting other elements into another crystal's structure, and relaxing or resizing it with learned potentials"}, "values": {"sites": {"Au1": {"isomer_shift_mm_per_s": null, "quadrupole_splitting_mm_per_s": -2.99, "Vzz_1e21_V_per_m2": -27.1, "asymmetry": 0.48, "Vzz_axis": "at 85° to its shortest bond (to F)", "contact_hyperfine_field_T": null}, "Au2": {"isomer_shift_mm_per_s": null, "quadrupole_splitting_mm_per_s": -2.57, "Vzz_1e21_V_per_m2": -24.1, "asymmetry": 0.19, "Vzz_axis": "at 90° to its shortest bond (to F)", "contact_hyperfine_field_T": null}, "Au3": {"isomer_shift_mm_per_s": null, "quadrupole_splitting_mm_per_s": -1.58, "Vzz_1e21_V_per_m2": -14.7, "asymmetry": 0.21, "Vzz_axis": "at 86° to its shortest bond (to F)", "contact_hyperfine_field_T": null}, "Au4": {"isomer_shift_mm_per_s": null, "quadrupole_splitting_mm_per_s": -2.64, "Vzz_1e21_V_per_m2": -24.3, "asymmetry": 0.4, "Vzz_axis": "at 88° to its shortest bond (to F)", "contact_hyperfine_field_T": null}, "Au5": {"isomer_shift_mm_per_s": null, "quadrupole_splitting_mm_per_s": -2.35, "Vzz_1e21_V_per_m2": -21.4, "asymmetry": 0.47, "Vzz_axis": "at 90° to its shortest bond (to F)", "contact_hyperfine_field_T": null}, "Au6": {"isomer_shift_mm_per_s": null, "quadrupole_splitting_mm_per_s": -2.58, "Vzz_1e21_V_per_m2": -24.3, "asymmetry": 0.02, "Vzz_axis": "at 85° to its shortest bond (to F)", "contact_hyperfine_field_T": null}}}, "ground_state": {"method": "r²SCAN", "program": "dft", "energy_above_hull_meV_per_atom": 21, "magnetic_order": "ferrimagnetic", "kind_of_order_is_decided_in_this_method": false}, "notes_on_the_results": {"notes": ["The parameters are for atoms at rest. Velocities are for the γ ray of 77.3 keV. The splitting has the sign of eQVzz, for the ground level's tabulated quadrupole moment Q of +547 mb (Stone, IAEA, INDC(NDS)-0833, 2021). A site's number counts its element's sites in the structure's order.", "At Au1 the isomer shift comes out as −1.41 mm/s.", "At Au1 the calculation gives a contact hyperfine field of size 13.0 T.", "At Au2 the isomer shift comes out as −2.00 mm/s.", "At Au2 the calculation gives a contact hyperfine field of size 4.5 T.", "At Au3 the isomer shift comes out as −5.46 mm/s.", "At Au3 the calculation gives a contact hyperfine field of size 150.2 T.", "At Au4 the isomer shift comes out as −6.61 mm/s.", "At Au4 the calculation gives a contact hyperfine field of size 42.0 T.", "At Au5 the isomer shift comes out as −0.77 mm/s.", "At Au5 the calculation gives a contact hyperfine field of size 1.0 T.", "At Au6 the isomer shift comes out as −6.09 mm/s.", "At Au6 the calculation gives a contact hyperfine field of size 152.5 T.", "By Löwdin's projections in the DFT code, Au1's d orbitals hold 8.84 electrons, and dxy + dx²−y² − (dxz + dyz)/2 − dz² is −0.89, with z along the axis of Vzz; Au4's d orbitals hold 9.23 electrons, and dxy + dx²−y² − (dxz + dyz)/2 − dz² is −0.54, with z along the axis of Vzz; Au6's d orbitals hold 9.22 electrons, and dxy + dx²−y² − (dxz + dyz)/2 − dz² is −0.59, with z along the axis of Vzz. These counts move charge from anions to cations, so they compare only between sites with like neighbours, and to about 0.03 electron. A positive imbalance makes Vzz more positive, but uneven p orbitals, which aren't counted, often outweigh it.", "The isomer shift is against a source in Pt, from the density at the nucleus by a straight line that is fitted to the measured shifts of 12 sites. It misses those by nearly a fifth of their range, so the shift isn't given as a value.", "The remaining notes are on the crystal's structure and ground state.", "The crystal's relaxation moved far from the starting structure.", "Its opposed Au moments are equal, as in an antiferromagnet, and it counts as ferrimagnetic only because no symmetry relates their sites.", "Without a U, the gap in r²SCAN of a compound with moments on an open d shell can be several times too narrow."]}, "run_times": {"this_property": ["r²SCAN single point with electric field gradients (28 atoms, 112 k-points, spin-polarised): 3.2 min on 16 vCPUs (Intel Xeon).", "r²SCAN single point (28 atoms, 112 k-points, spin-polarised): 2.2 min on 16 vCPUs (AMD EPYC).", "Together these used 86 vCPU-minutes."]}}